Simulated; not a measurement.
{"formula": "Y6Ag5In", "space_group": "Cmmm", "property": "Bader charges", "method": {"name": "r²SCAN, with Bader's analysis of the density", "program": "our DFT code", "known_error": "In our tests on over 100 crystals, our DFT code's and VASP's mean charges of an element differed by 0.01 e in the median, and by about 0.3 e at most, in perchlorates, where our DFT code's match a calculation with all the electrons."}, "notes": ["Sites are numbered by element in the order of the structure's list, and are given only where an element's atoms differ by 0.05 e or more.", "A Bader charge is not an oxidation state: in a salt it's usually smaller, and in an alloy it also counts how the atoms share the space.", "Our own script averages the atoms' charges, and gives any maximum of the density on a bond between two like atoms of a non-metal or metalloid to those atoms.", "Electrons between the atoms, as in an electride, count as an atom's unless the density has a maximum there."], "structure": {"cell": {"a": 5.135, "b": 15.446, "c": 7.37}, "sites": [["Y", "4k", 0, 0, 0.2418], ["Y", "8n", 0, 0.3306, 0.2466], ["Ag", "2b", 0.5, 0, 0], ["Ag", "4i", 0, 0.1666, 0], ["Ag", "4j", 0, 0.1621, 0.5], ["In", "2c", 0.5, 0, 0.5]], "relaxed_in": "r²SCAN", "starting_structure": "a calculated one from the Alexandria database"}, "values": {"mean_charges_e": {"Y": 1.58, "Ag": -1.58, "In": -1.58}, "charges_of_unlike_sites_e": {"Ag1": -1.52, "Ag2": -1.66, "Ag3": -1.54}, "mean_basin_volumes_Å3": {"Y": 17.4, "Ag": 30.8, "In": 34.1}}, "ground_state": {"method": "r²SCAN", "program": "our DFT code", "energy_above_hull_meV_per_atom": 4, "magnetic_order": "none"}, "run_times": {"this_property": ["Our DFT code, r²SCAN single point with Bader charges (12 atoms, 320 k-points): 15 s on 16 vCPUs (Intel Xeon)."]}}